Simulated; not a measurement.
{"formula": "BiCuO2", "space_group": "P2_1/m", "property": "self-trapping of a carrier as a small polaron", "of": {"carrier": "electron"}, "method": {"name": "r²SCAN+rVV10 supercell at one k-point, searched from several distortions in PBEsol, with the carrier's self-interaction avoided by taking its energy from an orbital of the distorted, neutral cell and its forces from a run with a twentieth of it", "program": "VASP 6.6.1, with our DFT code for the permittivities", "known_error": "In 34 cases in oxides and halides, of which only three were free holes, it agreed with measurement on whether a carrier traps itself."}, "notes": ["A starting distortion around a single atom was calculated for Bi and Cu, and for no other element.", "The values leave out spin–orbit coupling.", "The remaining notes are on the crystal's structure and ground state.", "r²SCAN binds monovalent Cu in oxides too weakly against divalent Cu and the metal, by about 0.1 eV for each Cu atom in our test against measurement. So it makes Cu₂O unstable against CuO and Cu, though the real one is stable.", "r²SCAN+rVV10 puts Cu's and Ag's filled d levels too high, so such a compound's gap is typically 0.8 to 1.5 eV too narrow, and can close."], "caution": "The crystal's structure or ground state is in some doubt; see the notes after the results.", "structure": {"cell": {"a": 6.019, "b": 3.559, "c": 6.624, "beta": 117.71}, "sites": [["Bi", "2e", 0.0864, 0.25, 0.2723], ["Cu", "2e", 0.4667, 0.25, 0.8393], ["O", "2e", 0.1248, 0.25, 0.6964], ["O", "2e", 0.7994, 0.25, 0.9205]], "relaxed_in": "r²SCAN+rVV10", "starting_structure": "a calculated one from the Materials Project"}, "values": {"trapping_energy_eV": 0.0}, "ground_state": {"method": "r²SCAN+rVV10", "program": "our DFT code", "energy_above_hull_meV_per_atom": 63, "magnetic_order": "none"}, "notes_on_the_results": {"notes": ["The supercell has 64 atoms, and its images lie 9.7 Å apart. In that cell, at one mean-value k-point, away from Γ, VASP relaxed four starting distortions with PBEsol, in which none bound the electron, and then the likeliest of them with r²SCAN+rVV10. In r²SCAN+rVV10, at that k-point, the undistorted cell's lowest empty orbital is 52% on Bi, 25% on Cu and 22% on O, counting only what lies within spheres about the atoms, which would miss much of it if it is s-like.", "No self-trapped electron was found. From the likeliest starting structure it spread too far to count as localised in both functionals, even when the forces that it exerts on the atoms were artificially increased. So the trapping energy is given as 0. A large polaron, wider than the cell, isn't ruled out.", "The remaining notes are on the crystal's structure and ground state.", "Learned potentials relaxed some other structures of this formula and put them higher, and DFT didn't calculate them, so one may still be lower."]}, "run_times": {"this_property": ["Our DFT code, r²SCAN single point, 2 runs (8 atoms): 7 s (80 k-points) and 12 s (288 k-points) on 4 vCPUs (AMD EPYC).", "Our DFT code, r²SCAN single point with band energies, 3 runs (8 atoms, 80 k-points): from 9 s (bands at 42 k-points) to 17 s (bands at 153 k-points) on 4 vCPUs (AMD EPYC), summing to 35 s.", "Our DFT code, r²SCAN DFPT Γ-point phonons, permittivity and Born charges with their ground state (8 atoms, 180 k-points, further k-points of its own for the field's response): 44 s on 16 vCPUs (AMD EPYC)."]}}